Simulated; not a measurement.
{"step": "BF2* → BF* + F*", "face": "Rh(211)", "about": "Part of a network of reactions for the thermal atomic layer deposition of Rh on itself. The slab was cut from the crystal at rev-vdW-DF2's lattice (a = 3.811 Å), and is 8.4 Å thick, with its lowest 50% of atoms held. It has (111) terraces three atoms wide, between (100) steps. In rev-vdW-DF2's tests of this slab with Cl, CO and an adatom, a finer k-mesh than the energies' moved an energy of adsorption by up to 0.02 eV (1.3%), a wider cell (where the site was the same) by 0.006 eV (0.4%), and more held layers by 0.03 eV (1.7%), where the percentages are of those energies' mean size. The clean slab has no moment in rev-vdW-DF2, but r²SCAN+rVV10 has a magnetic state that is 2 meV an atom lower, which isn't used.", "method": "Plane-wave PAW DFT in our DFT code. rev-vdW-DF2 made the structures and vibrations, from starts that learned potentials proposed, and r²SCAN+rVV10, optB88-vdW and RPBE are single points on those structures. optB88-vdW is close kin to rev-vdW-DF2, so their agreement shows little, and RPBE has no dispersion, so it binds large fragments too weakly. A star marks what is adsorbed. Each fragment is alone in its cell on a clean face, where a film that grows is crowded and rough. Energies are electronic, with no zero-point energy unless they say so. The slab is Rh72, with its lowest 36 atoms held, in a cell of 1.07 nm² by 22.5 Å, with a dipole correction. Its k-mesh is 2×2 shifted for structures and 3×3 for energies, which are extrapolated from a Gaussian smearing of 0.2 eV. Each energy had a search for lower electronic states. rev-vdW-DF2's also tested for a magnet, and the other methods have spin only where it found one. Wavenumbers are with the slab held still, so by the reduced mass the stretch of a bond to one of its atoms is too low, by up to about half where that atom is much the lighter. Reactants and products are each at their lowest found, and apart, from runs that aren't among those timed here. Atoms count as bonded within 1.22 times the sum of their covalent radii plus 0.1 Å, and hollows of different stacking aren't told apart.", "search": "The learned potential PET-MAD began 18 scans and 40 guesses with the bonds half made, and refined the lowest, which it also tried at 24 other places. Another learned potential climbed from 32 copies of the lowest tops. DFT tried 3 of the lowest paths, and a lower one may exist. Moves between sites and conformers are taken to be faster than the step. One calculator jumped between all these structures, which is the likely cause of any warning on its trajectory's energy.", "known_errors": ["Against 15 barriers of small molecules on Ru, Rh, Ir and NiAl, derived from measurements (three are those of functionals that match molecular beams, one of them RPBE), the mean absolute error was 0.41 eV (46% of the mean size) in rev-vdW-DF2, 0.50 (55%) in r²SCAN+rVV10, 0.35 (39%) in optB88-vdW and 0.16 (18%) in RPBE. On average rev-vdW-DF2 put the 7 from the gas 0.56 eV (77%) too low, the 5 splittings on the surface 0.29 eV (31%) too low and the 3 recombinations 0.28 eV (22%) too high. In rev-vdW-DF2, 29 differences between them of over 0.2 eV (0.87 on average) were 58% off, and 86% had the right sign. So rev-vdW-DF2 missed our pass mark (0.2 eV and 25%, with differences under 50% off and 85% right in sign). RPBE met it. Trends between faces are barely tested. No measured case had a halogen, a precursor or a large ligand, or was on Mo or a silicide.", "A random 162 steps were searched again on PET-MAD alone, about three times as hard and from another seed. In rev-vdW-DF2 its top was over 0.1 eV lower (about 14% of a typical barrier) in 24, and that much higher in 11. Only 10 of the lower ones were converged saddles that lead to the products, and those were at most 0.5 eV lower.", "As a test of the program alone, VASP made r²SCAN+rVV10 single points on the same structures for 1099 steps of smaller fragments without spin. Its barriers differed from our DFT code's by a mean 0.004 eV (0.6% of their mean size), and by at most 0.03."], "outcome": "The top is a saddle that was converged on DFT's forces, with a negative curvature along its mode. DFT relaxations from its two sides gave the structures before and after it. Those could stop at 0.05 eV/Å, so either may be a shelf and no true minimum.", "top_above_the_reactants_eV": {"rev-vdW-DF2": 0.82, "r²SCAN+rVV10": 0.8, "optB88-vdW": 0.84, "RPBE": 0.91, "range": "0.11 eV, 13% of their mean size (0.04 eV without RPBE)"}, "reaction_energy_eV": {"rev-vdW-DF2": -0.08, "r²SCAN+rVV10": -0.18, "optB88-vdW": 0.01, "RPBE": -0.08, "range": "0.19 eV, of values near zero (0.19 eV without RPBE)", "signs": "too near zero to tell"}, "rates": {"about": "By transition-state theory, at kT/h over the highest in free energy of the top and the two sides, with no tunnelling, diffusion or count of equivalent paths. Where two fragments meet, a constant is per site, and is to be multiplied by both coverages. The adsorbate's atoms vibrate harmonically on a rigid slab, with imaginary modes and those under 50 cm⁻¹ raised to that, which understates the entropy of what is loosely bound.", "°C": [200, 300, 400], "forward": {"rev-vdW-DF2_zero_point_change_to_the_top_eV": -0.04, "rev-vdW-DF2_prefactor_over_the_top_at_300_°C_per_s": "2.2e+12", "log10_rate_constant_per_s": {"rev-vdW-DF2": [4.0, 5.5, 6.6], "r²SCAN+rVV10": [4.2, 5.7, 6.7], "optB88-vdW": [3.8, 5.3, 6.4], "RPBE": [3.0, 4.7, 5.9], "range": [1.2, 1.0, 0.8], "range_without_RPBE": [0.4, 0.4, 0.3]}}, "backward": {"rev-vdW-DF2_zero_point_change_to_the_top_eV": -0.01, "rev-vdW-DF2_prefactor_over_the_top_at_300_°C_per_s": "5.1e+12", "log10_rate_constant_per_s": {"rev-vdW-DF2": [3.2, 4.8, 6.0], "r²SCAN+rVV10": [2.3, 4.1, 5.4], "optB88-vdW": [3.8, 5.4, 6.5], "RPBE": [2.1, 4.0, 5.3], "range": [1.7, 1.4, 1.2], "range_without_RPBE": [1.5, 1.3, 1.1]}}}, "in_rev-vdW-DF2": {"apart": {"BF2*": "B to 2 Rh", "BF*": "B to 4 Rh", "F*": "F to 2 Rh"}, "along_the_path": {"before": {"eV_against_the_top_on_the_structures_mesh": -0.7, "parting_B2–F3_Å": 1.36, "bonded": "B to 2 Rh"}, "top": {"eV_against_the_top_on_the_structures_mesh": 0.0, "parting_B2–F3_Å": 1.98, "bonded": "B to 2 Rh; F to 2 Rh"}, "after": {"eV_against_the_top_on_the_structures_mesh": -0.72, "parting_B2–F3_Å": 3.61, "bonded": "B to 3 Rh; F to 2 Rh"}}, "at_the_top": {"bonds_to_the_slab_Å": {"B2–Rh(s)": [2.07, 2.12], "F3–Rh(s)": [2.18, 2.29]}, "own_bonds_Å": {"F1–B2": 1.32}, "bader_charge_e": -0.32, "bader_charges_e": {"F1": -0.84, "B2": 1.18, "F3": -0.66}, "work_function_eV": {"clean": 5.15, "with_it": 5.43}, "d_band_centre_of_the_bonded_atoms_when_clean_eV": -1.73, "largest_move_of_a_slab_atom_Å": 0.11, "wavenumbers_cm-1": "335i 101 123 160 231 278 354 439 1234", "structure_Å": "F1 0.00 0.00 1.76; B2 0.29 -0.50 0.57; F3 -0.02 -2.34 1.25; Rh(s) -0.54 -0.68 -1.32; Rh(s) 1.92 0.12 -0.62; Rh(s) 0.20 -4.14 0.03; Rh(s) -1.97 -2.42 0.04"}}, "run_times": ["a search for a fragment's poses with the learned potential PET-MAD (75 atoms): 438 s on 16 vCPUs (Intel Xeon).", "a search for a step's saddles with the learned potential PET-MAD (75 atoms): 566 s on 16 vCPUs (Intel Xeon).", "rev-vdW-DF2 search for a saddle and its ends in our DFT code, with the learned potential PET-MAD choosing the steps (75 atoms): 971 s on 16 vCPUs (Intel Xeon).", "rev-vdW-DF2 relaxation of a slab in our DFT code (72 atoms): 34 s on 16 vCPUs (AMD EPYC).", "rev-vdW-DF2 single point on a slab in our DFT code, with a search for lower electronic states, 3 runs (72 to 75 atoms): 15 to 355 s each on 16 vCPUs (AMD EPYC).", "r²SCAN+rVV10 single point on a slab in our DFT code, with a search for lower electronic states, 2 runs (72 to 75 atoms): 139 to 202 s each on 16 vCPUs (AMD EPYC, Intel Xeon).", "optB88-vdW single point on a slab in our DFT code, with a search for lower electronic states, 2 runs (72 to 75 atoms): 33 to 40 s each on 16 vCPUs (AMD EPYC).", "RPBE single point on a slab in our DFT code, with a search for lower electronic states, 2 runs (72 to 75 atoms): 38 to 65 s each on 16 vCPUs (AMD EPYC).", "searches for saddles and their ends with a learned potential, and not DFT (75 atoms): 15 s on one shared H100.", "rev-vdW-DF2 force constants of an adsorbate by finite differences in our DFT code (75 atoms): 527 s on 16 vCPUs (Intel Xeon)."]}